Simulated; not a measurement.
{"material": "ZrSe₂ on WTe₂", "family": "stacked monolayers of transition-metal dichalcogenides", "design": {"first": "WTe2", "second": "ZrSe2"}, "what": "The band offsets of one monolayer on another. The barrier for an electron is the second sheet's conduction edge less the first's, and for a hole the first's valence edge less the second's. Where a sheet's two faces are of different elements, the one named last faces the other sheet. A polar sheet's free structure may be given either way up. No sheet's stability was tested. Structures are Cartesian, in Å.", "method": "Each free sheet is relaxed in r²SCAN+rVV10 within its structure type, after a rough relaxation in PBEsol. Its band edges against the vacuum are HSE06's, with r²SCAN's shift by spin–orbit coupling. A slightly strained common cell, relaxed in r²SCAN+rVV10, adds the dipole that joining makes. It stands for a twisted or incommensurate stack, on which the spacing and binding depend. The sheets' mixing of states and screening of each other are left out, as are excitons, and an alloy is one ordered cell. All is in VASP, without spin polarisation.", "check_against_measurements": {"summary": "Five measured barriers for electrons, all between dichalcogenides of Mo, W or Pt, were missed by 0.07 eV on average, and the difference between two that share a sheet by 0.13 eV, against 0.29 for predicting no change. Three are differences of excitons' energies that neglect their binding, so are probably too small (Baranowski 2017, Catanzaro 2023, Zhao 2024), one is converted from a valence offset (Li 2021, with Goryca 2019's gaps), and the only one from tunnelling spectra was missed by 0.26 eV (Zhang 2025). No polar sheet, no sheet of Zr, Hf or Pd, and no gap or binding energy was checked.", "properties": {"barrier for electrons": {"bar": "missed, with only five measured junctions and four independent changes, where it asks for six of each (their error in a change was 0.13 eV, against 0.29 for predicting none)", "least_change_taken_as_resolved": "0.3 eV"}}, "failed": {"barrier for holes": "an error in a change of 1.12 eV, against a bar of 0.35 and 1.07 for predicting no change, mostly through three doubtful measurements among nine"}}, "warnings": ["This is the prismatic form of WTe₂. The monolayer that is grown has the distorted 1T′ structure instead, with a far smaller gap (Tang et al., arXiv:1703.03151)."], "caution": "Some of these results are doubtful; see the notes after them.", "first": {"name": "WTe2", "formula": "WTe2", "structure_type": "trigonal prisms, like MoS₂", "edges_against_the_facing_vacuum_eV": {"r2SCAN": {"valence": -4.834, "conduction": -3.668}, "HSE06": {"valence": -4.999, "conduction": -3.532}, "HSE06_with_spin_orbit_shift": {"valence": -4.718, "conduction": -3.578}}, "edges_in_this_cell's_zone": ["K", "K"], "gap_eV": 1.139, "least_direct_gap_eV": 1.139, "vacuum_rise_from_far_to_facing_side_eV": -0.0, "before_relaxing": {"symbols": ["Te", "W", "Te"], "cell": [[3.6025, 0.0, 0.0], [-1.80125, 3.119857, 0.0], [0.0, 0.0, 17.598054]], "positions": [[-0.0, 2.079904, 7.0], [0.0, 0.0, 8.799027], [-0.0, 2.079904, 10.598054]]}, "relaxed": {"symbols": ["Te", "W", "Te"], "cell": [[3.541878, 0.0, 0.0], [-1.770939, 3.067357, 0.0], [0.0, 0.0, 17.598324]], "positions": [[-0.0, 2.044904, 7.0], [-0.0, 0.0, 8.799162], [-0.0, 2.044904, 10.598324]]}}, "second": {"name": "ZrSe2", "formula": "ZrSe2", "structure_type": "octahedra, like CdI₂", "edges_against_the_facing_vacuum_eV": {"r2SCAN": {"valence": -5.984, "conduction": -5.126}, "HSE06": {"valence": -6.212, "conduction": -4.981}, "HSE06_with_spin_orbit_shift": {"valence": -6.053, "conduction": -4.978}}, "edges_in_this_cell's_zone": ["Γ", "M"], "gap_eV": 1.075, "least_direct_gap_eV": 1.757, "vacuum_rise_from_far_to_facing_side_eV": -0.0, "before_relaxing": {"symbols": ["Se", "Zr", "Se"], "cell": [[3.8896, 0.0, 0.0], [-1.9448, 3.368492, 0.0], [0.0, 0.0, 17.069465]], "positions": [[0.0, 2.245662, 7.0], [0.0, 0.0, 8.534733], [1.9448, 1.122831, 10.069465]]}, "relaxed": {"symbols": ["Se", "Zr", "Se"], "cell": [[3.796468, 0.0, 0.0], [-1.898234, 3.287837, 0.0], [0.0, 0.0, 17.132523]], "positions": [[-0.0, 2.191892, 7.0], [-0.0, 0.0, 8.566262], [1.898234, 1.095946, 10.132523]]}}, "alignment": "type III, with the conduction edge of ZrSe₂ 0.03 eV below the valence edge of WTe₂", "barriers_from_first_into_second_eV": {"electron": -1.168, "hole": 1.104}, "stack": {"principal_strains": [[0.015, 0.015], [-0.0144, -0.0144]], "spacing_A": 3.61, "rigid_binding_meV_per_A2": 16.06, "rise_of_second_sheet_by_the_dipole_eV": 0.232, "before_relaxing": {"symbols": ["Te", "W", "Te", "Te", "W", "Te", "Te", "W", "Te", "Te", "W", "Te", "Te", "W", "Te", "Te", "W", "Te", "Te", "W", "Te", "Te", "W", "Te", "Te", "W", "Te", "Te", "W", "Te", "Te", "W", "Te", "Te", "W", "Te", "Te", "W", "Te", "Se", "Zr", "Se", "Se", "Zr", "Se", "Se", "Zr", "Se", "Se", "Zr", "Se", "Se", "Zr", "Se", "Se", "Zr", "Se", "Se", "Zr", "Se", "Se", "Zr", "Se", "Se", "Zr", "Se", "Se", "Zr", "Se", "Se", "Zr", "Se", "Se", "Zr", "Se"], "cell": [[12.962287, 0.0, 0.0], [6.481141, 11.225669, 0.0], [0.0, 0.0, 24.159847]], "positions": [[11.466636, 8.922968, 7.0], [9.970988, 10.362156, 8.799162], [11.466636, 8.922968, 10.598324], [14.956482, 8.059455, 7.0], [13.460834, 9.498643, 8.799162], [14.956482, 8.059455, 10.598324], [5.484042, 7.195942, 7.0], [16.950681, 8.63513, 8.799162], [5.484042, 7.195942, 10.598324], [8.973889, 6.332429, 7.0], [7.478241, 7.771617, 8.799162], [8.973889, 6.332429, 10.598324], [12.463735, 5.468916, 7.0], [10.968087, 6.908104, 8.799162], [12.463735, 5.468916, 10.598324], [2.991295, 4.605403, 7.0], [14.457934, 6.044591, 8.799162], [2.991295, 4.605403, 10.598324], [6.481142, 3.74189, 7.0], [4.985494, 5.181078, 8.799162], [6.481142, 3.74189, 10.598324], [9.970989, 2.878377, 7.0], [8.47534, 4.317565, 8.799162], [9.970989, 2.878377, 10.598324], [13.460835, 2.014864, 7.0], [11.965187, 3.454052, 8.799162], [13.460835, 2.014864, 10.598324], [3.988395, 1.151351, 7.0], [2.492747, 2.590539, 8.799162], [3.988395, 1.151351, 10.598324], [7.478242, 0.287838, 7.0], [5.982593, 1.727026, 8.799162], [7.478242, 0.287838, 10.598324], [17.449229, 10.649994, 7.0], [9.47244, 0.863513, 8.799162], [17.449229, 10.649994, 10.598324], [7.976789, 9.786481, 7.0], [0.0, 0.0, 8.799162], [7.976789, 9.786481, 10.598324], [15.432666, 7.653779, 17.159847], [16.512856, 9.524724, 15.593585], [14.352475, 9.524724, 14.027324], [12.192095, 5.782834, 17.159847], [13.272285, 7.653779, 15.593585], [11.111904, 7.653779, 14.027324], [12.192095, 2.040944, 17.159847], [13.272286, 3.91189, 15.593585], [11.111905, 3.911889, 14.027324], [8.951523, 7.653779, 17.159847], [10.031713, 9.524724, 15.593585], [7.871332, 9.524724, 14.027324], [8.951523, 3.911889, 17.159847], [10.031714, 5.782834, 15.593585], [7.871333, 5.782834, 14.027324], [8.951524, 0.169999, 17.159847], [10.031715, 2.040945, 15.593585], [7.871333, 2.040945, 14.027324], [5.710951, 5.782834, 17.159847], [6.791142, 7.653779, 15.593585], [4.63076, 7.653779, 14.027324], [5.710952, 2.040944, 17.159847], [6.791143, 3.91189, 15.593585], [4.630761, 3.911889, 14.027324], [12.192094, 9.524723, 17.159847], [6.791143, 0.17, 15.593585], [4.630762, 0.17, 14.027324], [2.47038, 3.911889, 17.159847], [3.55057, 5.782834, 15.593585], [14.352476, 5.782834, 14.027324], [2.470381, 0.169999, 17.159847], [3.550571, 2.040945, 15.593585], [1.39019, 2.040945, 14.027324], [5.71095, 9.524723, 17.159847], [0.31, 0.17, 15.593585], [11.111905, 0.17, 14.027324]]}, "relaxed": {"symbols": ["Te", "W", "Te", "Te", "W", "Te", "Te", "W", "Te", "Te", "W", "Te", "Te", "W", "Te", "Te", "W", "Te", "Te", "W", "Te", "Te", "W", "Te", "Te", "W", "Te", "Te", "W", "Te", "Te", "W", "Te", "Te", "W", "Te", "Te", "W", "Te", "Se", "Zr", "Se", "Se", "Zr", "Se", "Se", "Zr", "Se", "Se", "Zr", "Se", "Se", "Zr", "Se", "Se", "Zr", "Se", "Se", "Zr", "Se", "Se", "Zr", "Se", "Se", "Zr", "Se", "Se", "Zr", "Se", "Se", "Zr", "Se", "Se", "Zr", "Se"], "cell": [[12.962287, 0.0, 0.0], [6.481141, 11.225669, 0.0], [0.0, 0.0, 24.352493]], "positions": [[11.467498, 8.923324, 7.001652], [9.973326, 10.363751, 8.778933], [11.469476, 8.927337, 10.561508], [14.956309, 8.058644, 7.001961], [13.463199, 9.498445, 8.782176], [14.958133, 8.055036, 10.564622], [5.483623, 7.195189, 7.000798], [16.949995, 8.631737, 8.77958], [5.487718, 7.192965, 10.556505], [8.974414, 6.332202, 7.001721], [7.47929, 7.770411, 8.778346], [8.978693, 6.335205, 10.559775], [12.463481, 5.469083, 7.002155], [10.970181, 6.909861, 8.781488], [12.462486, 5.470333, 10.566429], [2.990927, 4.605105, 7.002216], [14.457063, 6.043311, 8.782384], [2.988821, 4.604989, 10.5645], [6.481257, 3.741555, 7.002651], [4.984808, 5.178688, 8.781907], [6.482266, 3.742132, 10.564163], [9.970885, 2.878618, 7.001593], [8.47569, 4.317703, 8.782326], [9.969584, 2.87696, 10.56296], [13.460136, 2.015281, 7.00081], [11.962678, 3.456144, 8.781023], [13.454545, 2.015723, 10.555692], [3.988517, 1.151476, 7.001156], [2.491093, 2.591112, 8.780612], [3.98521, 1.155031, 10.55895], [7.478265, 0.287857, 7.002219], [5.983012, 1.727055, 8.78251], [7.477871, 0.28618, 10.563935], [17.448454, 10.649641, 7.000602], [9.471442, 0.863834, 8.781205], [17.447779, 10.644227, 10.553537], [7.976865, 9.786559, 7.0], [-0.001871, 0.000549, 8.777895], [7.977986, 9.788685, 10.548349], [15.431423, 7.653925, 17.350961], [16.513647, 9.525237, 15.760798], [14.350404, 9.526355, 14.165125], [12.192451, 5.78257, 17.350625], [13.273573, 7.654656, 15.758931], [11.110536, 7.648825, 14.167177], [12.19326, 2.042104, 17.351678], [13.272536, 3.912148, 15.760124], [11.114449, 3.912856, 14.165651], [8.952801, 7.651715, 17.35165], [10.032363, 9.524595, 15.760485], [7.870387, 9.521835, 14.181706], [8.952683, 3.910873, 17.351316], [10.031154, 5.783482, 15.760137], [7.867182, 5.780593, 14.169541], [8.949448, 0.170472, 17.351248], [10.032912, 2.042976, 15.761655], [7.871499, 2.04268, 14.164962], [5.709908, 5.782982, 17.351157], [6.791159, 7.654698, 15.760614], [4.625553, 7.65732, 14.17299], [5.711587, 2.04119, 17.351017], [6.791083, 3.911989, 15.763019], [4.631007, 3.911862, 14.165313], [12.192377, 9.523081, 17.351462], [6.791596, 0.169537, 15.761544], [4.632844, 0.16594, 14.170117], [2.471598, 3.91333, 17.351383], [3.549642, 5.782084, 15.759644], [14.352688, 5.784049, 14.162285], [2.470824, 0.170584, 17.351899], [3.551269, 2.041072, 15.761556], [1.395807, 2.041817, 14.174093], [5.710095, 9.524518, 17.352493], [0.309971, 0.169939, 15.760087], [11.112553, 0.175026, 14.176421]]}}, "notes_on_the_results": {"warnings": ["Whatever its alignment is said to be, the junction has next to no gap, by HSE06's or r²SCAN's edges or at the k-points of the strained stack. Electrons can then cross between the sheets, which the stack's coarse k-mesh counts badly, so the dipole, the barriers and the type of alignment are unreliable."]}, "run_times": ["r²SCAN+rVV10 relaxation of a free sheet in VASP, on 9×9 k-points (3 atoms): 290 s on 16 vCPUs (Intel Xeon).", "r²SCAN and HSE06 bands of a free sheet in VASP, on 18×18 k-points (3 atoms): 364 s on 16 vCPUs (AMD EPYC).", "r²SCAN bands of a free sheet with spin–orbit coupling in VASP, on 36×36 k-points (3 atoms): 452 s on 16 vCPUs (AMD EPYC).", "r²SCAN+rVV10 relaxation of a free sheet in VASP, on 8×8 k-points (3 atoms): 303 s on 16 vCPUs (Intel Xeon).", "r²SCAN and HSE06 bands of a free sheet in VASP, on 12×12 k-points (3 atoms): 206 s on 16 vCPUs (AMD EPYC).", "r²SCAN bands of a free sheet with spin–orbit coupling in VASP, on 24×24 k-points (3 atoms): 168 s on 16 vCPUs (AMD EPYC).", "r²SCAN+rVV10 search for the stack's spacing in VASP, on 2×2 k-points (75 atoms): 2,105 s on 60 vCPUs (AMD EPYC).", "r²SCAN+rVV10 relaxation of the stack in VASP, on 2×2 k-points (75 atoms): 1,448 s on 60 vCPUs (AMD EPYC).", "r²SCAN+rVV10 energy and dipole of the stack in VASP, on 2×2 k-points (75 atoms): 1,774 s on 60 vCPUs (AMD EPYC).", "r²SCAN+rVV10 energy and dipole of the stack's lower sheet in VASP, on 2×2 k-points (39 atoms): 1,591 s on 60 vCPUs (AMD EPYC).", "r²SCAN+rVV10 energy and dipole of the stack's upper sheet in VASP, on 2×2 k-points (36 atoms): 398 s on 60 vCPUs (AMD EPYC)."]}